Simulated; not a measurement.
{"step": "Ru(CH3)Cp(CO)2* → Ru(CH3)Cp(CO)* + CO*", "covered_by": "CH3*, 10 in the cell, or 6.3 a nm²", "abbreviations": {"Cp": "cyclopentadienyl, C5H5"}, "face": "Ru(0001)", "about": "Part of a network of reactions for the thermal atomic layer deposition of Ru on itself. The slab was cut from the crystal at rev-vdW-DF2's lattice (a = 2.711, c = 4.276 Å), and is 6.4 Å thick, with its lowest 50% of atoms held. In rev-vdW-DF2's tests of this slab with Cl, CO and an adatom, a finer k-mesh than the energies' moved an energy of adsorption by up to 0.01 eV (0.5%), a wider cell (where the site was the same) by 0.01 eV (0.6%), and more held layers by 0.07 eV (3.3%), where the percentages are of those energies' mean size.", "method": "Plane-wave PAW DFT in our DFT code. rev-vdW-DF2 made the structures and vibrations, from starts that learned potentials proposed, and r²SCAN+rVV10, optB88-vdW and RPBE are single points on those structures. optB88-vdW is close kin to rev-vdW-DF2, so their agreement shows little. RPBE has no dispersion, so it binds large fragments too weakly, to the slab and to each other. A star marks what is adsorbed. Energies are electronic, with no zero-point energy unless they say so. PET-MAD ran with D3 dispersion. The slab is Ru100, with its lowest 50 atoms held, in a cell of 1.59 nm² by 25 Å, with a dipole correction. Its k-mesh is 2×2 shifted for structures and 3×3 shifted for energies, which are extrapolated from a Gaussian smearing of 0.2 eV. Each energy had a search for lower electronic states. rev-vdW-DF2's also tested for a magnet, and the other methods have spin only where it found one. In a bond or a structure the slab's atoms are marked (s) and the layer's (l), and z is from the slab's highest atom under the layer alone. Atoms count as bonded within 1.22 times the sum of their covalent radii plus 0.1 Å, and hollows of different stacking aren't told apart. Wavenumbers are with the slab held still, so by the reduced mass the stretch of a bond to one of its atoms is too low, by up to about half where that atom is much the lighter. The layer is held still too, so the stretch of a heavy atom's bond to one of its light atoms can be several times too low. The layer's copies are spectators, and whatever the equation names is added to them. Every structure has that same count, which stay whole on the slab but are arranged anew, and its energy is taken against the layer alone, as its own search arranged it, which needn't be the lowest way. What is added can squeeze the spectators into the rest of a small cell, which can cost more than on a wide face at this coverage. Only a metal atom that is added, bare or in a complex, may bond to spectators, and not if one of its ligands is their like. Any other bond to one counts as another species, and so as another step. Whether such a layer would form, or last at a process's temperature, isn't tested here. Each reactant and product is at its lowest found, in a cell of its own with the whole layer. But Ru(CH3)Cp(CO)2* was sought by landing the free molecule, so a lower form may lie behind a barrier. A path may pass through such a form, and the values still count from the given one.", "the_layer_alone_in_rev-vdW-DF2": {"copies_by_their_bonds": {"C to 3 Ru": 7, "C to 1 Ru": 2, "C to 2 Ru": 1}}, "search": "The learned potential PET-MAD began 18 scans and 40 guesses with the bonds half made, tried tops in 112 further arrangements of the spectators, and refined the lowest. DFT tried 3 of its lowest paths, and a lower one may exist. Moves between sites, of the spectators too, are taken to be faster than the step.", "known_errors": ["Against 15 barriers of small molecules on Ru, Rh, Ir and NiAl, derived from measurements (three are those of functionals that match molecular beams, one of them RPBE), the mean absolute error was 0.41 eV (46% of the mean size) in rev-vdW-DF2, 0.50 (55%) in r²SCAN+rVV10, 0.35 (39%) in optB88-vdW and 0.16 (18%) in RPBE. On average rev-vdW-DF2 put the 7 from the gas 0.56 eV (77%) too low, the 5 splittings on the surface 0.29 eV (31%) too low and the 3 recombinations 0.28 eV (22%) too high. In rev-vdW-DF2, 29 differences between them of over 0.2 eV (0.87 on average) were 58% off, and 86% had the right sign. So rev-vdW-DF2 missed our pass mark (0.2 eV and 25%, with differences under 50% off and 85% right in sign). RPBE met it. Trends between faces are barely tested. No measured case had a halogen, a precursor or a large ligand, or was on Mo or a silicide.", "In all 26 whole reactions that were checked against tabulated enthalpies (of metal halides, carbonyls and RuO₄), all four methods put the way from the gaseous precursor to the film too far uphill, by a mean 1.6 to 1.9 eV a molecule (47% to 57% of the mean size). Their spread doesn't show this error, and how it's shared among the steps is unknown.", "That check is of clean faces. Among spectators only two values were checked, water's binding among O on Ru and CO's barrier to burning among O on Rh (with 0.44 of a layer, against the measured 0.5), and the mean absolute error was 0.18 eV (20% of the mean size) in rev-vdW-DF2, 0.33 (37%) in r²SCAN+rVV10, 0.18 (21%) in optB88-vdW and 0.27 (30%) in RPBE. These are too few for a pass.", "A lower arrangement may exist. A fragment that is no step's reactant has seldom had such a start.", "Of 161 random states and tops on covered faces, a search twice as long from another seed found one lower by over 0.1 eV for 29 (18%), by 1.12 eV at most, and only a higher one for 25. It found one for 1 of the 2 that had none.", "In 14 random cases with no spin in the narrower cells, VASP's r²SCAN+rVV10 gave the saddles' heights over their two ends within 0.008 eV of this program's on average (1.0% of their mean size), and 0.04 eV at worst."], "outcome": "The top is a saddle that was converged on DFT's forces, with a negative curvature along its mode. DFT relaxations from its two sides gave the structures before and after it. Those could stop at 0.05 eV/Å, so either may be a shelf and no true minimum.", "top_above_the_reactants_eV": {"covered": {"rev-vdW-DF2": 0.32, "r²SCAN+rVV10": 0.33, "optB88-vdW": 0.23, "RPBE": 0.22, "range": "0.11 eV, 40% of their mean size (0.10 eV without RPBE)"}, "clean": {"rev-vdW-DF2": 0.19, "r²SCAN+rVV10": 0.21, "optB88-vdW": 0.07, "RPBE": -0.02}}, "top_above_the_free_molecule_eV": {"covered": {"rev-vdW-DF2": -0.91, "r²SCAN+rVV10": -1.29, "optB88-vdW": -1.15, "RPBE": 1.96, "range": "3.25 eV, 245% of their mean size (0.38 eV without RPBE)", "signs": "differ, but only by RPBE's"}, "clean": {"rev-vdW-DF2": -2.64, "r²SCAN+rVV10": -3.13, "optB88-vdW": -2.58, "RPBE": -0.44}}, "rise_of_the_top_from_the_clean_face_eV": {"rev-vdW-DF2": 1.73, "r²SCAN+rVV10": 1.84, "optB88-vdW": 1.43, "RPBE": 2.4, "range": "0.97 eV, 52% of their mean size (0.41 eV without RPBE)", "signs": "agree"}, "rates": {"about": "By transition-state theory, at kT/h over the highest in free energy of the top and the two sides, with no tunnelling, diffusion or count of equivalent paths. Where two fragments meet, a constant is per site, and is to be multiplied by both coverages. The adsorbate's atoms vibrate harmonically on a rigid slab, with imaginary modes and those under 50 cm⁻¹ raised to that, which understates the entropy of what is loosely bound. They leave out the layer's own vibrations and the entropy of its arrangements. The products apart have no energy here, so no rise to them is counted.", "°C": [200, 300, 400], "forward": {"rev-vdW-DF2_zero_point_change_to_the_top_eV": 0.0, "rev-vdW-DF2_prefactor_over_the_top_at_300_°C_per_s": "3.7e+12", "log10_rate_constant_per_s": {"rev-vdW-DF2": [9.1, 9.7, 10.2], "r²SCAN+rVV10": [9.0, 9.6, 10.1], "optB88-vdW": [10.1, 10.5, 10.8], "RPBE": [10.2, 10.6, 10.9], "range": [1.2, 1.0, 0.8], "range_without_RPBE": [1.1, 0.9, 0.7]}}, "from_the_gas": {"about": "Of an ideal gas that is trapped at every collision, and then either leaves or takes this step, on 15 sites a nm². It assumes a free way to where the path begins, which may be a ready hole in the layer, so the real chance may be orders of magnitude lower.", "collisions_per_site_and_s_at_10_Pa": [5200.0, 4800.0, 4400.0], "log10_chance_per_collision_if_the_way_in_is_free": {"rev-vdW-DF2": [0.0, -0.2, -0.9], "r²SCAN+rVV10": [0.0, 0.0, 0.0], "optB88-vdW": [0.0, 0.0, 0.0], "RPBE": [-28.8, -25.0, -22.4], "range": [28.8, 25.0, 22.4], "range_without_RPBE": [0.0, 0.2, 0.9]}}}, "in_rev-vdW-DF2": {"apart": {"Ru(CH3)Cp(CO)2*": "Ru to 3 Ru; C to 3 Ru (×2); O to 1 Ru (×2)"}, "along_the_path": {"before": {"eV_against_the_top_on_the_structures_mesh": -0.08, "parting_Ru1–C18_Å": 2.21, "bonded": "Ru to 2 Ru; C to 2 Ru; O to 1 Ru; C to 1 Ru"}, "top": {"eV_against_the_top_on_the_structures_mesh": 0.0, "parting_Ru1–C18_Å": 2.67, "bonded": "Ru to 2 Ru; C to 2 Ru; O to 1 Ru; C to 1 Ru"}, "after": {"eV_against_the_top_on_the_structures_mesh": -0.27, "parting_Ru1–C18_Å": 3.23, "bonded": "Ru to 2 Ru; C to 2 Ru; O to 1 Ru; C to 3 Ru"}}, "at_the_top": {"bonds_to_the_slab_Å": {"Ru1–Ru(s)": [2.69, 2.8], "C16–Ru(s)": [2.03, 2.49], "O17–Ru(s)": [2.19], "C18–Ru(s)": [1.88]}, "own_bonds_Å": {"Ru1–C2": 2.16, "Ru1–C6": 2.28, "Ru1–C8": 2.2, "C6–C8": 1.43, "Ru1–C10": 2.21, "C8–C10": 1.43, "Ru1–C12": 2.32, "C10–C12": 1.44, "Ru1–C14": 2.37, "C6–C14": 1.42, "C12–C14": 1.42, "Ru1–C16": 1.92, "C16–O17": 1.24, "C18–O19": 1.19}, "bader_charge_e": -0.75, "bader_charges_e": {"Ru1": 0.63, "C2": -0.16, "C6": -0.08, "C8": -0.1, "C10": -0.1, "C12": -0.12, "C14": -0.08, "C16": 0.53, "O17": -1.11, "C18": 0.66, "O19": -1.16}, "work_function_eV": {"the_layer_alone": 3.97, "with_it": 4.13}, "wavenumbers_cm-1": "135i 65 76 95 105 116 126 156 214 236 267 279 308 310 329 336 345 386 439 443 471 483 558 568 577 749 774 794 802 811 815 827 871 908 990 1004 1045 1052 1111 1203 1243 1336 1350 1369 1407 1410 1412 1495 1756 2784 2991 3065 3140 3150 3158 3162 3185", "to_the_nearest_spectators_Å": ["H11–H(l) 1.89", "O17–H(l) 2.05", "O19–H(l) 2.09"], "structure_Å": "Ru1 0.00 0.00 2.45; C2 -1.55 -1.40 3.01; H3 -2.24 -0.90 3.69; H4 -1.09 -2.28 3.49; H5 -2.17 -1.77 2.16; C6 0.67 -0.46 4.58; H7 0.33 -1.35 5.10; C8 -0.02 0.79 4.51; H9 -0.96 1.05 4.99; C10 0.76 1.66 3.69; H11 0.53 2.70 3.48; C12 1.95 0.96 3.28; H13 2.77 1.36 2.70; C14 1.88 -0.34 3.85; H15 2.60 -1.14 3.72; C16 -1.61 0.77 1.73; O17 -2.77 1.04 2.05; C18 0.92 -2.40 1.73; O19 1.04 -2.99 2.76; Ru(s) -0.57 0.94 0.00; Ru(s) 0.75 -1.40 0.14; Ru(s) -3.31 0.98 -0.07; H(l) 0.91 3.74 1.94; H(l) -4.26 -0.30 2.48; H(l) 2.75 -4.05 2.22"}}, "notes": ["In RPBE the reactant lies above the free molecule at this structure, so barriers and rates from that state mean little there."], "doubts": ["The barrier to getting through the layer from the gas has no estimate here, and may be what limits this step.", "Some of these results are doubtful; see the notes after them."], "notes_on_the_results": {"doubts": ["On PET-MAD 16 of 112 starts of Ru(CH3)Cp(CO)2* on the clean face broke up, so it may split as it lands. Its state is only the lowest that stayed whole."]}, "run_times": ["a search for a fragment's layers with the learned potential PET-MAD (200 atoms): 6,570 s on 16 vCPUs (AMD EPYC).", "anneals by molecular dynamics, and relaxations with a learned potential, and not DFT (140 atoms): 137 s on one shared H100.", "relaxations with a learned potential, and not DFT (140 atoms): 2 s on one shared H100.", "rev-vdW-DF2 relaxation of a slab in our DFT code, 5 runs (140 atoms): 140 to 393 s each on 16 vCPUs (AMD EPYC, Intel Xeon).", "rev-vdW-DF2 single point on a slab in our DFT code, with a search for lower electronic states, 4 runs (140 to 159 atoms): 186 to 1,789 s each on 16 vCPUs (AMD EPYC, Intel Xeon).", "a search for a fragment's poses with the learned potential PET-MAD (119 atoms): 1,992 s on 16 vCPUs (Intel Xeon).", "a search for a step's saddles with the learned potential PET-MAD, 2 runs (119 to 159 atoms): 1,547 to 4,072 s each on 16 vCPUs (AMD EPYC, Intel Xeon).", "a search for a fragment's poses among spectators with the learned potential PET-MAD (159 atoms): 2,092 s on 16 vCPUs (Intel Xeon).", "rev-vdW-DF2 search for a saddle and its ends in our DFT code, with the learned potential PET-MAD choosing the steps (159 atoms): 3,455 s on 16 vCPUs (Intel Xeon).", "r²SCAN+rVV10 single point on a slab in our DFT code, with a search for lower electronic states, 2 runs (140 to 159 atoms): 395 to 404 s each on 16 vCPUs (AMD EPYC).", "optB88-vdW single point on a slab in our DFT code, with a search for lower electronic states, 2 runs (140 to 159 atoms): 165 to 194 s each on 16 vCPUs (AMD EPYC, Intel Xeon).", "RPBE single point on a slab in our DFT code, with a search for lower electronic states, 2 runs (140 to 159 atoms): 114 to 129 s each on 16 vCPUs (AMD EPYC).", "rev-vdW-DF2 force constants of an adsorbate by finite differences in our DFT code, 4 runs (159 atoms): 883 to 2,671 s each on 16 vCPUs (AMD EPYC, Intel Xeon)."]}